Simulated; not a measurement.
{"formula": "WAl5", "space_group": "P6_322", "property": "a calculation that gave no result", "of": {"calculation": "a search for hops corrected by DFT", "settings": {"ion": "Al", "by": "interstitial", "directions": 3}}, "method": {"name": "a search for hops corrected by DFT, for the crystal as relaxed in r²SCAN", "program": "UPET 0.3.1, and the DFT code"}, "structure": {"cell": {"a": 4.869, "c": 8.831}, "sites": [["W", "2c", "1/3", "2/3", 0.25], ["Al", "2b", 0, 0, 0.25], ["Al", "2d", "1/3", "2/3", 0.75], ["Al", "6g", 0.6629, 0, 0]], "relaxed_in": "r²SCAN", "starting_structure": "a calculated one from the Materials Project"}, "ground_state": {"method": "r²SCAN", "program": "dft", "energy_above_hull_meV_per_atom": 0, "magnetic_order": "none"}, "notes_on_the_results": {"notes": ["No barrier is given for interstitial Al in all three directions, since one candidate hop was only screened, and not followed to its saddle, and the learned potential errs too much for this defect to be sure that this hop isn't the lowest. The search ran in the learned potential PET-MAD, in a supercell of 48 atoms that repeats every 8.8 Å, with the crystal's lattice held. The interstitial is neutral, since the crystal is a metal. As the potential relaxes it in this supercell, without DFT, the interstitial can rest in several forms. Form A is a pair of Al atoms 2.27 Å apart that share one Al3 site. Form B, which is 0.17 eV higher, is a pair of Al atoms 2.28 Å apart that share one Al1 site. In r²SCAN, form A is the lowest, and form B is 0.16 eV higher. Energies are counted from the interstitial's lowest form, and the potential's values, in the same supercell, are in brackets. Those, and the lengths of the hops, come from structures that the potential relaxed and DFT didn't. The interstitial's hops calculated in r²SCAN are one from form A to form B, in which 4 atoms move together, by 1.97, 1.86, 1.15 and 1.14 Å, with its saddle at 0.22 eV (0.26); one from form A to form B, in which 3 atoms move together, by 1.33, 1.14 and 1.14 Å, at 0.32 eV (0.32); one from form A to form A, in which 3 atoms move together, by 1.87, 1.14 and 1.14 Å, at 0.34 eV (0.36); one from form B to form B, in which 4 atoms move together, by 2.13, 2.12, 1.15 and 1.14 Å, at 0.50 eV (0.52). The potential's own energies, on structures that it relaxed and DFT didn't, give 0.32 eV in this supercell. Taken as they stand, DFT's give a path in all three directions at 0.32 eV. That figure fails a check, so it may be far off, and doesn't count as a value. In the supercell the potential has 0.26 eV for the saddle that limits its own easiest path, and on the same structures, with no atom moved, a second potential, PET-OMat, has 0.15 eV."]}, "run_times": {"this_calculation": ["The learned potential PET-MAD, relaxations and nudged elastic bands for an interstitial's hops (49 atoms, at least 17 paths, minima and saddles relaxed again with 289 atoms): 21 min on 16 vCPUs (AMD EPYC).", "The learned potential PET-MAD, finite-difference Hessian to precondition DFT's steps, 6 runs (49 atoms): 34 to 55 s each on 4 vCPUs (AMD EPYC), summing to 4.5 min.", "r²SCAN single point, 12 runs (49 atoms, 5×5×5 k-mesh): 29 s to 2.0 min each on 16 vCPUs, summing to 14 min.", "Together these used 9.5 vCPU-hours."]}}